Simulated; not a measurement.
{"formula": "Ni2Pt4Cu3", "space_group": "C2/m", "property": "plasma frequency and Fermi velocity", "method": {"name": "r²SCAN", "program": "The DFT code and BoltzTraP2 26.3.1", "known_error": "In our tests on 28 metals, its plasma frequencies missed the measured ones by 13% in the median and were mostly too high, most of all in the magnets Fe and FeSn, at 1.7 and 2.6 times the measured."}, "notes": ["BoltzTraP2 interpolated the bands from 4004 irreducible k-points. The sums over the Fermi surface are at 300 K, without spin–orbit coupling. The plasma frequency is Drude's, unscreened. All electrons are taken to have one mean free path λ, which isn't calculated. Correlations that make electrons heavier are left out.", "These are the figures of the magnetic order that is given, and can change much with that order.", "The remaining notes are on the crystal's structure and ground state.", "r²SCAN can give a metal moments that are too large, or that the real one lacks, and can choose the wrong order."], "values": {"plasma_frequency_eV": 4.62, "rms_fermi_velocity_1e5_m_per_s": 4.09, "resistivity_times_mean_free_path_1e-16_ohm_m2": 12.2, "lowest_plasma_frequency_eV": 4.35, "highest_plasma_frequency_eV": 5.01, "resistivity_times_mean_free_path_along_best_axis_1e-16_ohm_m2": 9.8, "resistivity_times_mean_free_path_along_worst_axis_1e-16_ohm_m2": 15.4, "spin_polarisation_of_current_percent": 56}, "structure": {"cell": {"a": 8.152, "b": 3.812, "c": 7.918, "beta": 105.76}, "sites": [["Ni", "4i", 0.3323, 0, 0.7752], ["Pt", "4i", 0.005, 0, 0.3338], ["Pt", "4i", 0.334, 0, 0.1129], ["Cu", "2a", 0, 0, 0], ["Cu", "4i", 0.3341, 0, 0.4492]], "relaxed_in": "r²SCAN", "starting_structure": "a calculated one from the Alexandria database"}, "ground_state": {"method": "r²SCAN", "program": "dft", "energy_above_hull_meV_per_atom": 24, "magnetic_order": "ferromagnetic"}, "notes_on_the_results": {"notes": ["The plasma frequency is 5.01 eV at 9° from c, 4.48 at 9° from the normal to the bc plane and 4.35 along b, with a root mean square of 4.62.", "The resistivity times λ is 9.80 × 10⁻¹⁶ Ω m² at 6° from c, 12.5 along b and 15.4 at 6° from the normal to the bc plane, with a harmonic mean of 12.2.", "The mean plasma frequency is 4.08 eV for the majority spin and 2.17 eV for the minority spin, which add in squares. In these sums the two spins have 0.18 and 0.47 states per eV and atom, with root-mean-square velocities of 6.90 and 2.26 × 10⁵ m/s. With one relaxation time, the current's spin polarisation is 56%, in favour of the majority spin."]}, "run_times": {"this_property": ["r²SCAN single point with band energies, 18 runs (9 atoms, 864 k-points, spin-polarised): from 25 s (bands at 164 k-points) to 45 s (bands at 445 k-points) on 16 vCPUs, summing to 11 min.", "BoltzTraP2, band interpolation and Boltzmann transport, 3 runs (9 atoms, 12 bands): from 22 s (164 irreducible k-points) to 28 s (1,214 irreducible k-points) on 4 vCPUs (Intel Xeon), summing to 78 s.", "BoltzTraP2, band interpolation and Boltzmann transport (9 atoms, 14 bands, 4,004 irreducible k-points): 73 s on 32 vCPUs (Intel Xeon).", "Together these used 3.8 vCPU-hours."]}}